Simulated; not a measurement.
{"formula": "MgSn(PO4)2", "space_group": "C2/m", "property": "lattice thermal conductivity", "of": {"temperature_K": 600}, "method": {"name": "the phonons' Boltzmann equation with three-phonon, four-phonon and isotope scattering, and wave-like tunnelling between branches, on forces from r²SCAN", "program": "The DFT code, phono3py 4.13 and FourPhonon 1.3, with our own scripts for the force constants", "known_error": "In our test of r²SCAN near 300 K on 44 crystals that are bonded in three dimensions, it lay typically 13% above single crystals' measured values and 50% above polycrystals', and one in ten was off by a factor of 2."}, "notes": ["The crystal is taken as perfectly ordered, and any mixing of its elements on one kind of site, as in a solid solution, would usually lower the conductivity, and greatly if their masses differ widely.", "The conductivity is a mean over directions, for the perfect lattice as it is at 0 K, whether or not that survives to this temperature.", "The force constants were fitted to the forces in 118 randomly displaced supercells, with Born charges found by perturbation theory with r²SCAN.", "The strongest bonds set the cubic forces' share, which says little of a loosely held atom.", "The carriers' medians are weighted by the heat that each mode carries, and that of the free path needn't be the product of the other two. These medians follow whichever modes still carry the heat, so more scattering can raise them.", "The carriers' speed along a direction is only its part that way, and the figures that name no direction are of the mean.", "Branches are counted from the lowest at each wavevector.", "The phonons' mesh has 630 wavevectors, and a listed mode's share of the heat is that of all its equivalent wavevectors together. The modes nearest Γ also stand for the longer waves that the mesh misses, so their shares, and those of the lowest frequencies, depend on the mesh.", "Tunnelling between branches is in the conductivity, and is left out of the shares of the heat and of the medians.", "An element's sites are numbered in the order in which the structure lists them.", "Wavevectors q are in the reciprocal axes of the conventional cell.", "The values leave out spin–orbit coupling.", "The remaining notes are on the crystal's structure and ground state.", "The gap in r²SCAN is typically 20 to 30% too narrow, by our tests."], "structure": {"cell": {"a": 7.917, "b": 5.265, "c": 6.558, "beta": 91.28}, "sites": [["Mg", "2a", 0, 0, 0], ["Sn", "2c", 0, 0, 0.5], ["P", "4i", 0.3488, 0, 0.2544], ["O", "4i", 0.2432, 0, 0.0644], ["O", "4i", 0.2499, 0, 0.4537], ["O", "8j", 0.0347, 0.2584, 0.7385]], "relaxed_in": "r²SCAN", "starting_structure": "a calculated one, made by putting other elements into a structure from the Materials Project or the Crystallography Open Database and relaxing it with the learned potential PET-OMat"}, "values": {"conductivity_W_per_m_K": 4.0, "conductivity_by_axis_W_per_m_K": {"a": 4.1, "b": 5.1, "c": 2.8}, "principal_conductivities_W_per_m_K": [2.4, 4.5, 5.1], "isotopically_pure_conductivity_W_per_m_K": 4.0, "conductivity_in_100_nm_grains_W_per_m_K": 3.3, "conductivity_by_axis_within_one_100_nm_grain_W_per_m_K": {"a": 3.1, "b": 4.3, "c": 2.2}, "frequency_below_which_heat_is_carried_in_100_nm_grains_cm-1": {"50%": 101, "90%": 302}, "percent_of_heat_by_the_lowest_three_branches_in_100_nm_grains": 71, "lattice_thermal_diffusivity_mm2_per_s": 1.3, "isochoric_heat_capacity_MJ_per_m3_K": 3.13, "heat_carriers": {"median_free_path_nm": 11, "median_speed_km_per_s": 3.5, "median_lifetime_ps": 3.5, "percent_of_heat_capacity_that_carries_half_the_heat": 1.0}, "heat_carriers_along_the_best_direction": {"median_speed_km_per_s": 2.6, "median_lifetime_ps": 2.7, "percent_of_heat_capacity_that_carries_half_the_heat": 1.1}, "heat_carriers_along_the_worst_direction": {"median_speed_km_per_s": 2.0, "median_lifetime_ps": 3.0, "percent_of_heat_capacity_that_carries_half_the_heat": 0.62}, "frequency_below_which_heat_is_carried_cm-1": {"50%": 85, "90%": 258}, "percent_of_heat_by_frequency_cm-1": {"0 to 50": 22, "50 to 100": 37, "100 to 150": 18, "150 to 200": 6, "200 to 250": 6, "250 to 300": 3, "300 to 350": 2, "350 to 400": 1, "400 to 450": 0, "over 450": 5}, "percent_of_heat_by_branch": {"1": 23, "2": 28, "3": 25, "4": 2, "5": 2, "6": 2, "7 to 36": 18}, "modes_that_carry_the_most_heat": [{"branch": 3, "at": "q = (1/5, 0, 0)", "equivalent_wavevectors": 2, "frequency_cm-1": 53, "speed_km_per_s": 6.3, "lifetime_ps": 19, "percent_of_heat": 4.3}, {"branch": 2, "at": "q = (0, 1/9, 1/7)", "equivalent_wavevectors": 4, "frequency_cm-1": 42, "speed_km_per_s": 4.0, "lifetime_ps": 27, "percent_of_heat": 3.5}, {"branch": 1, "at": "q = (1/5, 0, 0)", "equivalent_wavevectors": 2, "frequency_cm-1": 32, "speed_km_per_s": 3.7, "lifetime_ps": 36, "percent_of_heat": 2.8}, {"branch": 3, "at": "q = (1/5, 1/9, 0)", "equivalent_wavevectors": 4, "frequency_cm-1": 76, "speed_km_per_s": 6.9, "lifetime_ps": 6.5, "percent_of_heat": 2.8}, {"branch": 3, "at": "q = (0, 1/9, 0)", "equivalent_wavevectors": 2, "frequency_cm-1": 58, "speed_km_per_s": 8.0, "lifetime_ps": 8.6, "percent_of_heat": 2.4}, {"branch": 3, "at": "q = (0, 0, 1/7)", "equivalent_wavevectors": 2, "frequency_cm-1": 43, "speed_km_per_s": 6.2, "lifetime_ps": 13, "percent_of_heat": 2.3}, {"branch": 1, "at": "q = (1/5, 1/9, 0)", "equivalent_wavevectors": 4, "frequency_cm-1": 44, "speed_km_per_s": 4.0, "lifetime_ps": 12, "percent_of_heat": 1.7}, {"branch": 2, "at": "q = (0, 1/9, 0)", "equivalent_wavevectors": 2, "frequency_cm-1": 30, "speed_km_per_s": 4.3, "lifetime_ps": 20, "percent_of_heat": 1.6}], "heat_capacity_weighted_anharmonic_linewidth_percent_of_frequency": 3.4, "cubic_forces_at_classical_thermal_displacements_percent_of_harmonic": 18, "four_phonon_percent_of_heat_carrying_phonons_scattering": 11, "tunnelling_percent_of_conductivity": 11}, "ground_state": {"method": "r²SCAN", "program": "dft", "energy_above_hull_meV_per_atom": 11, "magnetic_order": "none"}, "notes_on_the_results": {"notes": ["The direction of the lowest principal value lies 25° from c.", "The conductivity would be 12% higher without four-phonon scattering, and unchanged in the relaxation-time approximation.", "Our own correction for the longest sound waves, which phono3py's mesh samples poorly, gives 13% of the conductivity.", "The grains' walls are taken to scatter every phonon. The conductivity in grains includes 0.45 W/(m K) of tunnelling, which was calculated again with the walls' scattering added to the modes' widths. The values by axis within one grain include tunnelling.", "Tunnelling isn't calculated again for the mean values without four-phonon scattering and with one isotope of each element, but is held at 0.45 W/(m K).", "By the fitted force constants, the lowest optical mode at Γ is 153 cm⁻¹, moving the atoms mostly along b, with 48% of its kinetic energy on Mg, 36% on Sn and 15% on O (11% on O2); and the lowest mode of the waves that double the cell, at q = (0, 0, 1/2), is 79 cm⁻¹, with 51% of its kinetic energy on Sn, 32% on O (18% on O3 and 11% on O2) and 16% on P. A mode can be low because its atoms are heavy, so these shares needn't show which atom is held most loosely.", "A separate calculation of its harmonic spectrum, by frozen waves, found no imaginary mode at its own wavevectors."]}, "run_times": {"this_property": ["Drawing of randomly displaced supercells: 2 s on 4 vCPUs (AMD EPYC).", "r²SCAN single point, 30 runs: from 7 s (60 atoms, 2×2×2 k-mesh) to 13 s (60 atoms, 12 k-points) on 16 vCPUs, summing to 4.7 min.", "r²SCAN single point, 92 runs: from 10 s (36 atoms, 6 k-points) to 23 s (60 atoms, 6 k-points) on 4 vCPUs (AMD EPYC), summing to 25 min.", "r²SCAN DFPT permittivity and Born charges with their ground state (12 atoms, 75 k-points, further k-points of its own for the field's response): 10 s on 16 vCPUs (AMD EPYC).", "phono3py and FourPhonon, phonon Boltzmann transport with three-phonon scattering and randomly sampled four-phonon processes, after a fit of force constants to given forces (12 atoms, 630 three-phonon q-points): 7.0 min on 16 vCPUs (AMD EPYC).", "Together these used 4.8 vCPU-hours."]}}